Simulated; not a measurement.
{"formula": "Ti2AuGa3", "space_group": "Imm2", "property": "optical response and colour of a metal", "method": {"name": "r²SCAN", "program": "dft", "known_error": "In our tests on 21 metals, its reflectance near 633 nm missed the measured one by 4 percentage points in the median, but by 19 to 28 in copper, TiN and AuAl₂, and in an earlier test by 38 in VN."}, "notes": ["The spectrum is that of independent particles, without local fields or spin–orbit coupling. The free electrons' damping isn't calculated, but taken as 0.1 eV. The transitions between bands are smeared by 0.1 eV, and their lifetimes, which would smooth peaks and dips, are left out.", "A reflectance is a flat surface's at normal incidence, and the colour is that of its mirror reflection in daylight. They and ε are means over polarisations. The film is free-standing and has that mean ε, and the sunlight is AM1.5G. The sphere is far smaller than the wavelength, and a value for a range is a mean over photon energy. The dip is the lowest clear local minimum from 390 to 750 nm, and its place is only rough.", "The lowest plasmon is taken as the first energy at which ε₁ rises through zero with an ε₂ under 2, or under 5 if that zero is sharp. The strongest peak of energy loss can lie far higher. Over 8 eV ε₁ often grazes zero, so the plasmon can be many eV wide, and another zero could have counted. Its energy hasn't been tested against measurement."], "values": {"unscreened_plasma_energy_of_free_electrons_eV": 1.96, "least_unscreened_plasma_energy_over_polarisations_eV": 1.62, "polarisation_of_plasmon_and_onset": "along b", "lowest_plasmon_eV": 15.19, "interband_onset_eV": null, "reflectance_percent": {"450 nm": 47, "550 nm": 48, "633 nm": 49, "650 nm": 49}, "permittivity_at_633_nm": {"ε1": 6.0, "ε2": 19}, "dip_in_reflectance": {"wavelength_nm": 400, "reflectance_percent": 45}, "interband_ε2": {"0.5 eV": 62, "0.75 eV": 51, "1 eV": 39, "1.25 eV": 30, "1.5 eV": 23, "2 eV": 18, "3 eV": 16, "5 eV": 15}, "colour_CIELAB": {"L*": 75, "a*": 0, "b*": 1, "C*": 1}, "sunlight_absorbed_by_an_opaque_piece_percent": 46, "daylight_through_a_10_nm_film_percent": 24, "width_of_hyperbolic_range_eV": 0.0, "absorption_of_a_small_sphere_in_water_um2_per_um3": {"400 to 700 nm": 12, "700 to 1350 nm": 4.9}, "mean_interband_ε2_from_800_to_2500_nm": 39}, "structure": {"cell": {"a": 4.337, "b": 5.881, "c": 7.464}, "sites": [["Ti", "4d", 0, 0.2471, 0], ["Au", "2a", 0, 0, 0.335], ["Ga", "2a", 0, 0, 0.6702], ["Ga", "2b", 0, 0.5, 0.3319], ["Ga", "2b", 0, 0.5, 0.6653]], "relaxed_in": "r²SCAN", "starting_structure": "a guess, made by putting other elements into a known structure and scaling its cell"}, "ground_state": {"method": "r²SCAN", "program": "dft", "energy_above_hull_meV_per_atom": 56, "magnetic_order": "none"}, "notes_on_the_results": {"notes": ["The free electrons' plasma energy is 1.96 eV (1.6 along a, 2.4 along b and 1.8 along c). The plasmon is given for light polarised along b, where the crystal conducts best. That polarisation's ε₁ first rises through zero at 0.18 eV, but with an ε₂ of 187 that is too damped to count as a plasmon. The lowest zero that is sharp, or has little loss, is the plasmon at 15.19 eV.", "Up to 8 eV, the mean ε₂ of the transitions between bands has local peaks of 24 at 3.5 eV and 20 at 4.5 eV. For light polarised along b, the ε₂ of the transitions between bands is already over 1 at 0.3 eV, the lowest energy that is looked at, so no onset is given. A clear window, in which it stays under 1 just above the plasmon, is looked for only where the plasmon lies under 5 eV.", "At 633 nm, depending on the polarisation, it reflects 46% along a, 51% along b and 49% along c, a contrast of 5 points.", "Between 0.5 and 5 eV, a small sphere of it in water absorbs with its most prominent peak at 3.00 eV, where its cross-section for each volume is 15 μm² per μm³ and ε is 2.9 + 11i for the polarisation that absorbs most. By 5 eV that cross-section has risen further, to 34. The sphere's plasmon needs ε₁ near −3.5 and a small ε₂.", "From 3.52 eV to 4.52 eV, ε₁ is negative for one polarisation and positive for another, and that is the widest of several such stretches. But to count as hyperbolic it has to be larger in size than ε₂ in both, and no such range is 0.05 eV wide. Within that stretch it comes nearest at 3.92 eV, where ε is −4.4 + 17i along a, 7.4 + 13i along b and −3.5 + 18i along c.", "The remaining notes are on the crystal's structure and ground state.", "The crystal's relaxation began in space group Cm with 6 atoms in the primitive cell, and ended within 0.03 Å of the higher symmetry of space group Imm2."]}, "run_times": {"this_property": ["r²SCAN single point with independent-particle optics (6 atoms, 600 k-points, 82 bands, k·p interpolation between the k-points): 91 s on 4 vCPUs (AMD EPYC)."]}}